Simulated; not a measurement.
{"formula": "SrBiMn2O6", "space_group": "Cm", "property": "magnetic ground state among collinear orders", "method": {"name": "r²SCAN+U (U = 1.7 eV on Mn)", "program": "dft", "known_error": "On oxides and halides with a U in our tests, it told rightly whether a magnet has a net moment or is an antiferromagnet in 158 of 184, missed measured ordered moments by 0.3 μB on average, and gave an order to 10 of 11 that really have none. Its competing phases and elements may have used any of our builds. Put on one zero, their energies agreed within 0.13 meV per atom in nine of ten, but about one magnetic run in fifty ended in another state."}, "notes": ["The moments are spins alone, and a site's is that within a sphere whose radius is about 0.4 of its atom's shortest bond.", "A label such as O1 counts that element's sites, in the structure's order.", "The values with spin–orbit coupling rest on a further run, with no atom moved and the spins started along c. All the others leave it out.", "The polarisation is averaged over about 0.1 eV."], "caution": "Some of these results are doubtful; see the notes after them.", "structure": {"cell": {"a": 7.755, "b": 7.715, "c": 5.49, "beta": 134.46}, "sites": [["Sr", "2a", 0, 0, 0], ["Bi", "2a", 0.4357, 0, 0.9472], ["Mn", "4b", 0.0085, 0.2541, 0.5044], ["O", "2a", 0.0188, 0, 0.5384], ["O", "2a", 0.542, 0, 0.4998], ["O", "4b", 0.273, 0.2166, 0.5249], ["O", "4b", 0.2745, 0.2392, 0.0101]], "relaxed_in": "r²SCAN+U (U = 1.7 eV on Mn)", "starting_structure": "a calculated one from the Materials Project"}, "values": {"magnetic_order": "ferromagnetic", "kind_of_order_is_decided_in_this_method": true, "net_moment_μB_per_formula_unit": 7.0, "magnetisation_T": 0.7, "site_moments_μB": {"Mn": 3.12, "O1": -0.04, "O2": -0.03, "O4": -0.04, "O3": -0.04}, "spin_polarisation_at_fermi_level_percent": 100, "whole_band_gap_of_the_insulating_spin_eV": 3.35, "with_spin_orbit": {"sizes_of_spin_moments_μB": {"Mn": 3.12}, "net_spin_moment_μB_per_formula_unit": 6.99}, "without_it_on_the_same_k_points": {"sizes_of_spin_moments_μB": {"Mn": 3.12}, "net_spin_moment_μB_per_formula_unit": 7.0}, "list_of_orders": [{"order": "parallel spins", "energy_meV_per_magnetic_atom": 0}, {"order": "spins opposed in half of the Mn–Mn pairs at 3.79 Å, none at 3.88 Å and 1/6 at 3.92 Å", "energy_meV_per_magnetic_atom": 37}, {"order": "spins opposed in all of the Mn–Mn pairs at 3.79 Å, none at 3.88 Å and 1/3 at 3.92 Å", "energy_meV_per_magnetic_atom": 50}, {"order": "spins opposed in none of the Mn–Mn pairs at 3.79 Å, all at 3.88 Å and none at 3.92 Å", "energy_meV_per_magnetic_atom": 59}, {"order": "spins opposed in all of the Mn–Mn pairs at 3.79 Å, all at 3.88 Å and all at 3.92 Å", "energy_meV_per_magnetic_atom": 369}]}, "ground_state": {"method": "r²SCAN+U", "program": "dft", "energy_above_hull_meV_per_atom": 10}, "notes_on_the_results": {"notes": ["By their coarse meshes of k-points, the list's energies can be several meV off.", "The crystal's relaxation began in space group P1 with 20 atoms in the primitive cell, and ended within 0.03 Å of the higher symmetry of space group Cm.", "The pairs that O bridges at over 140° are Mn–O–Mn at 3.79 to 3.92 Å (163 to 172°).", "This is the lowest state found from 23 collinear starts. The list's distances and energies, per Mn, are from rougher runs with fewer k-points, on the structure relaxed from parallel spins. With the two compared states relaxed and with the full k-points, the best other state of short period (spins opposed in all of the pairs at 3.79 Å, none at 3.88 Å and 1/3 at 3.92 Å) lies 30 meV per Mn higher. An order that turns over less often, as with two layers up and two down, or unevenly, as with one spin in four, lies closer to parallel spins, at +27 meV per Mn with the full k-points, but isn't counted as the best other state. The list leaves out further states, from +81 up.", "The best other state, which lay at +50 meV per Mn in the rougher runs, has relaxed into a structure that differs from the ground state's by a strain of up to 2.3% and shifts of up to 0.16 Å. A start with parallel spins that is relaxed from there reaches no clearly lower form.", "The electrons with a U may settle in several states, and this is the lowest that a search found in this cell.", "It is a half-metal, with its gap in the minority spin.", "The crystal comes out as a metal with its U, which suits insulators: a U favours moments, and an order of charges or orbitals that would open a gap can be missed."]}}